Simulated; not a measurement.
{"formula": "AgZn2GaSe4", "space_group": "I-42m", "property": "point defect", "of": {"defect": "interstitial H"}, "method": {"name": "HSE06 supercell at one k-point, with the atoms held where r²SCAN left them after a search in PBEsol, and corrected for its size", "program": "VASP 6.6.1, with our DFT code for the band gap and the permittivities, and pydefect 0.10.1 for the correction", "known_error": "Hydrogen's levels were 0.09 eV from measured ones on average in eight semiconductors."}, "notes": ["Charges from +1 to −1 were calculated, in a supercell of 48 atoms whose images lie 10.8 Å apart. There, at one mean-value k-point, away from Γ, VASP relaxed eleven defect structures with PBEsol, and then, with r²SCAN, the best at each charge that the defect held. A relaxation stops, often at its first step in the second functional, once it is predicted to gain under 4 meV more in the first or 8 meV in the second, and that gain is counted. One that runs out of steps may have up to 50 meV left. The size correction (after Kumagai and Oba) uses a static permittivity of 10.0 to 10.1 by axis.", "Only its likeliest places were calculated, so a lower one may have been missed. Only the nearest neighbours are listed, so longer bonds may be left out.", "The remaining notes are on the crystal's structure and ground state.", "r²SCAN puts Cu's and Ag's filled d levels too high, so such a compound's gap is typically 0.6 to 1.1 eV too narrow, and can close."], "caution": "The crystal's structure or ground state is in some doubt; see the notes after the results.", "values": {"host_band_gap_eV": 1.84, "stable_charges": [1, -1], "transition_levels": [{"charges": "+1/-1", "above_valence_band_eV": 1.56, "below_conduction_band_eV": 0.27}]}, "structure": {"cell": {"a": 5.823, "c": 11.212}, "sites": [["Ag", "2a", 0, 0, 0], ["Zn", "4d", 0, 0.5, 0.25], ["Ga", "2b", 0, 0, 0.5], ["Se", "8i", 0.2346, 0.2346, 0.3707]], "relaxed_in": "r²SCAN", "starting_structure": "a calculated one from the Materials Project"}, "ground_state": {"method": "r²SCAN", "program": "our DFT code", "energy_above_hull_meV_per_atom": 9, "magnetic_order": "none"}, "notes_on_the_results": {"notes": ["VASP then ran HSE06 on three of the defect's structures and on the perfect cell, with the atoms held. Those are the states that were stable in r²SCAN or might become so, and the hybrid hasn't tested any other charge. The valence-band top is the perfect cell's highest level, moved by r²SCAN's step from its k-point to the true top, and the gap of 1.8 eV is HSE06's by our DFT code.", "As the Fermi level rises through the gap, the defect's charge goes from +1 to −1. (+1/−1) lies 1.56 eV above the valence-band top and 0.27 eV below the conduction-band bottom. It takes more than one electron at once (negative U), and there the charge 0 lies 0.26 eV higher by a hydrogen-like estimate.", "Counting from the valence-band top, the study from r²SCAN's energies, in the same gap, has (+1/−1) at 1.46 eV.", "At a charge of +1, it has 1 Se at 1.53 Å. At a charge of −1, it has 1 Ga at 1.60 Å, and one Ga atom has moved 0.9 Å towards it.", "The remaining notes are on the crystal's structure and ground state.", "Learned potentials relaxed some other structures of this formula and put them higher, and DFT didn't calculate them, so one may still be lower."]}, "run_times": {"this_property": ["Our DFT code, r²SCAN single point (8 atoms, 75 k-points): 5 s on 4 vCPUs (Intel Xeon 6975P-C).", "Our DFT code, HSE06 single point (8 atoms, 75 k-points): 35 s on 16 vCPUs (AMD EPYC).", "Our DFT code, r²SCAN single point with band energies (8 atoms, 5×5×5 k-mesh, bands at 4 k-points): 9 s on 4 vCPUs (AMD EPYC).", "Our DFT code, r²SCAN DFPT Γ-point phonons, permittivity and Born charges with their ground state (8 atoms, 147 k-points, 8×8×8 k-mesh for the density and further k-points of its own for the field's response): 74 s on 16 vCPUs (AMD EPYC).", "pydefect, finite-size charge corrections, 14 runs: 2 to 3 s each on 4 vCPUs, summing to 32 s.", "Its runs, timed or not, include those on the perfect crystal, and the semilocal search for the defect's structures."]}}